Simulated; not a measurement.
{"formula": "IrAuSb4", "space_group": "P2_1/c", "property": "Mössbauer parameters", "of": {"nucleus": "121Sb"}, "method": {"name": "r²SCAN", "program": "dft", "known_error": "In our tests its isomer shifts missed 16 measured ones by 0.5 mm/s on average, and its quadrupole couplings missed 83 measured ones of various elements, three of them Sb's, by 10% in the median."}, "notes": ["The parameters are for atoms at rest. Velocities are for the γ ray of 37.13 keV. The coupling is eQVzz, for the ground level's tabulated quadrupole moment Q of −543 mb (Stone, IAEA, INDC(NDS)-0833, 2021). A site's number counts its element's sites in the structure's order.", "The isomer shift is against InSb, from the density at the nucleus by a straight line that is fitted to the measured shifts of 16 sites. In our tests that line put InSb itself at +0.47 mm/s, and not at zero. How well it ranks similar crystals hasn't been tested.", "Spin–orbit coupling is left out, which can move the gradients at and beside Ir, Au and Sb. In our tests it moved some heavy elements' by next to nothing, and Bi's in Bi₂Se₃ by over half.", "Where the asymmetry is near 1, the signs and Vzz's axis say little."], "structure": {"cell": {"a": 6.564, "b": 6.55, "c": 6.555, "beta": 90.52}, "sites": [["Ir", "2a", 0, 0, 0], ["Au", "2d", 0.5, 0, 0.5], ["Sb", "4e", 0.1111, 0.1297, 0.6318], ["Sb", "4e", 0.3645, 0.6195, 0.6156]], "relaxed_in": "r²SCAN", "starting_structure": "a calculated one from the Alexandria database"}, "values": {"sites": {"Sb1": {"isomer_shift_mm_per_s": -0.27, "quadrupole_coupling_mm_per_s": 6.74, "Vzz_1e21_V_per_m2": -15.4, "asymmetry": 0.95, "Vzz_axis": "at 30° to its shortest bond (to Ir)"}, "Sb2": {"isomer_shift_mm_per_s": -0.78, "quadrupole_coupling_mm_per_s": 6.9, "Vzz_1e21_V_per_m2": -15.7, "asymmetry": 0.23, "Vzz_axis": "towards a neighbouring Ir"}}, "mean_isomer_shift_mm_per_s": -0.53}, "ground_state": {"method": "r²SCAN", "program": "dft", "energy_above_hull_meV_per_atom": 27, "magnetic_order": "none"}, "notes_on_the_results": {"notes": ["By Löwdin's projections, Sb1's valence shell holds 1.71 s and 3.32 p electrons, of which the p orbital along the axis of Vzz holds 1.19 electrons, and the two across it 1.07 each on average; Sb2's valence shell holds 1.74 s and 3.31 p electrons, of which the p orbital along the axis of Vzz holds 1.17 electrons, and the two across it 1.07 each on average. These counts move charge from anions to cations, so they compare only between sites with like neighbours, and to about 0.03 electron. In our tests an imbalance of under 0.2 electron followed the gradient poorly. In a few test crystals an s electron was worth about −19 mm/s of shift, and a p electron +1."]}, "run_times": {"this_property": ["r²SCAN single point with electric field gradients, 2 runs (12 atoms): 16 s (320 k-points) and 25 s (686 k-points) on 16 vCPUs (AMD EPYC).", "r²SCAN single point (12 atoms, 320 k-points): 19 s on 16 vCPUs (AMD EPYC).", "Together these used 16 vCPU-minutes."]}}